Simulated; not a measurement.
{"step": "MoO2Cl2* → MoO2Cl* + Cl*", "covered_by": "H*, 12 in the cell, or 10.7 a nm²", "face": "Mo(110)", "about": "Part of a network of reactions for the thermal atomic layer deposition of Mo on itself. The slab was cut from the crystal at rev-vdW-DF2's lattice (a = 3.149 Å), and is 6.7 Å thick, with its lowest 50% of atoms held. In rev-vdW-DF2's tests of this slab with Cl, CO and an adatom, a finer k-mesh than the energies' moved an energy of adsorption by up to 0.03 eV (1.5%), a wider cell (where the site was the same) by 0.02 eV (0.8%), and more held layers by 0.02 eV (0.9%), where the percentages are of those energies' mean size. ", "method": "Plane-wave PAW DFT in our DFT code. rev-vdW-DF2 made the structures and vibrations, from starts that learned potentials proposed, and r²SCAN+rVV10, optB88-vdW and RPBE are single points on those structures. optB88-vdW is close kin to rev-vdW-DF2, so their agreement shows little. RPBE has no dispersion, so it binds large fragments too weakly, to the slab and to each other. A star marks what is adsorbed. Energies are electronic, with no zero-point energy unless they say so. PET-MAD ran with D3 dispersion. The slab is Mo64, with its lowest 32 atoms held, in a cell of 1.12 nm² by 22.5 Å, with a dipole correction. Its k-mesh is 2×2 shifted for structures and 3×3 for energies, which are extrapolated from a Gaussian smearing of 0.2 eV. Each energy had a search for lower electronic states. rev-vdW-DF2's also tested for a magnet, and the other methods have spin only where it found one. In a bond or a structure the slab's atoms are marked (s) and the layer's (l), and z is from the slab's highest atom under the layer alone. Atoms count as bonded within 1.22 times the sum of their covalent radii plus 0.1 Å, and hollows of different stacking aren't told apart. Wavenumbers are with the slab held still, so by the reduced mass the stretch of a bond to one of its atoms is too low, by up to about half where that atom is much the lighter. The layer is held still too, so the stretch of a heavy atom's bond to one of its light atoms can be several times too low. The layer's copies are spectators, and whatever the equation names is added to them. Every structure has that same count, which stay whole on the slab but are arranged anew, and its energy is taken against the layer alone, as its own search arranged it, which needn't be the lowest way. What is added can squeeze the spectators into the rest of a small cell, which can cost more than on a wide face at this coverage. Only a metal atom that is added, bare or in a complex, may bond to spectators, and not if one of its ligands is their like. Any other bond to one counts as another species, and so as another step. Whether such a layer would form, or last at a process's temperature, isn't tested here. Each reactant and product is at its lowest found, in a cell of its own with the whole layer. But MoO2Cl2* was sought by landing the free molecule, so a lower form may lie behind a barrier. A path may pass through such a form, and the values still count from the given one.", "the_layer_alone_in_rev-vdW-DF2": {"copies_by_their_bonds": {"H to 3 Mo": 12}}, "search": "The learned potential PET-MAD began 18 scans and 40 guesses with the bonds half made, tried tops in 64 further arrangements of the spectators, and refined the lowest. DFT tried 2 of its lowest paths, and a lower one may exist. Moves between sites, of the spectators too, are taken to be faster than the step.", "known_errors": ["Against 15 barriers of small molecules on Ru, Rh, Ir and NiAl, derived from measurements (three are those of functionals that match molecular beams, one of them RPBE), the mean absolute error was 0.41 eV (46% of the mean size) in rev-vdW-DF2, 0.50 (55%) in r²SCAN+rVV10, 0.35 (39%) in optB88-vdW and 0.16 (18%) in RPBE. On average rev-vdW-DF2 put the 7 from the gas 0.56 eV (77%) too low, the 5 splittings on the surface 0.29 eV (31%) too low and the 3 recombinations 0.28 eV (22%) too high. In rev-vdW-DF2, 29 differences between them of over 0.2 eV (0.87 on average) were 58% off, and 86% had the right sign. So rev-vdW-DF2 missed our pass mark (0.2 eV and 25%, with differences under 50% off and 85% right in sign). RPBE met it. Trends between faces are barely tested. No measured case had a halogen, a precursor or a large ligand, or was on Mo or a silicide.", "In all 26 whole reactions that were checked against tabulated enthalpies (of metal halides, carbonyls and RuO₄), all four methods put the way from the gaseous precursor to the film too far uphill, by a mean 1.6 to 1.9 eV a molecule (47% to 57% of the mean size). Their spread doesn't show this error, and how it's shared among the steps is unknown.", "That check is of clean faces. Among spectators only two values were checked, water's binding among O on Ru and CO's barrier to burning among O on Rh (with 0.44 of a layer, against the measured 0.5), and the mean absolute error was 0.18 eV (20% of the mean size) in rev-vdW-DF2, 0.33 (37%) in r²SCAN+rVV10, 0.18 (21%) in optB88-vdW and 0.27 (30%) in RPBE. These are too few for a pass.", "A lower arrangement may exist. A fragment that is no step's reactant has seldom had such a start.", "Of 161 random states and tops on covered faces, a search twice as long from another seed found one lower by over 0.1 eV for 29 (18%), by 1.12 eV at most, and only a higher one for 25. It found one for 1 of the 2 that had none.", "In 14 random cases with no spin in the narrower cells, VASP's r²SCAN+rVV10 gave the saddles' heights over their two ends within 0.008 eV of this program's on average (1.0% of their mean size), and 0.04 eV at worst."], "outcome": "The top is a saddle that was converged on DFT's forces, with a negative curvature along its mode. DFT relaxations from its two sides gave the structures before and after it. Those could stop at 0.05 eV/Å, so either may be a shelf and no true minimum.", "top_above_the_reactants_eV": {"covered": {"rev-vdW-DF2": 0.43, "r²SCAN+rVV10": 0.47, "optB88-vdW": 0.43, "RPBE": 0.22, "range": "0.25 eV, 65% of their mean size (0.04 eV without RPBE)"}}, "top_above_the_free_molecule_eV": {"covered": {"rev-vdW-DF2": -3.51, "r²SCAN+rVV10": -3.98, "optB88-vdW": -3.48, "RPBE": -1.54, "range": "2.44 eV, 78% of their mean size (0.50 eV without RPBE)", "signs": "agree"}, "clean": {"rev-vdW-DF2": -4.68, "r²SCAN+rVV10": -5.19, "optB88-vdW": -4.69, "RPBE": -2.68}}, "entrance": "PET-MAD pressed the molecule through the layer onto the slab and lifted it off in several ways, and DFT relaxed only the highest point of the lowest one or two, with the height of its centre held and springs that keep its bonds from stretching far, which can raise it. A point whose layer then moved by over 0.8 Å is passed over, so the easiest way in may be lower. It lay 2.9 Å from the slab, and at -0.51 eV against the free molecule in rev-vdW-DF2. So no clear barrier over the gas was seen, but the potential may hide one further in.", "rates": {"about": "By transition-state theory, at kT/h over the highest in free energy of the top and the two sides, with no tunnelling, diffusion or count of equivalent paths. Where two fragments meet, a constant is per site, and is to be multiplied by both coverages. The adsorbate's atoms vibrate harmonically on a rigid slab, with imaginary modes and those under 50 cm⁻¹ raised to that, which understates the entropy of what is loosely bound. They leave out the layer's own vibrations and the entropy of its arrangements. The products apart have no energy here, so no rise to them is counted.", "°C": [200, 300, 400], "forward": {"rev-vdW-DF2_zero_point_change_to_the_top_eV": -0.01, "rev-vdW-DF2_prefactor_over_the_top_at_300_°C_per_s": "7.7e+12", "log10_rate_constant_per_s": {"rev-vdW-DF2": [8.4, 9.2, 9.7], "r²SCAN+rVV10": [8.0, 8.8, 9.5], "optB88-vdW": [8.5, 9.2, 9.8], "RPBE": [10.6, 11.0, 11.3], "range": [2.6, 2.2, 1.8], "range_without_RPBE": [0.5, 0.4, 0.3]}}, "from_the_gas": {"about": "Of an ideal gas that is trapped at every collision, and then either leaves or takes this step, on 15 sites a nm². It assumes a free way to where the path begins, which may be a ready hole in the layer, so the real chance may be orders of magnitude lower.", "collisions_per_site_and_s_at_10_Pa": [5700.0, 5200.0, 4800.0], "log10_chance_per_collision_if_the_way_in_is_free": {"rev-vdW-DF2": [0.0, 0.0, 0.0], "r²SCAN+rVV10": [0.0, 0.0, 0.0], "optB88-vdW": [0.0, 0.0, 0.0], "RPBE": [0.0, 0.0, 0.0], "range": [0.0, 0.0, 0.0], "range_without_RPBE": [0.0, 0.0, 0.0]}}}, "in_rev-vdW-DF2": {"apart": {"MoO2Cl2*": "Mo to 4 Mo; Cl to 2 Mo; Cl to 1 Mo; O to 3 Mo; O to 2 Mo"}, "along_the_path": {"before": {"eV_against_the_top_on_the_structures_mesh": -0.41, "parting_Mo1–Cl2_Å": 2.58, "bonded": "Mo to 3 Mo; Cl to 2 Mo; O to 3 Mo; O to 2 Mo"}, "top": {"eV_against_the_top_on_the_structures_mesh": 0.0, "parting_Mo1–Cl2_Å": 3.12, "bonded": "Mo to 3 Mo; Cl to 3 Mo; O to 3 Mo; O to 2 Mo"}, "after": {"eV_against_the_top_on_the_structures_mesh": -0.06, "parting_Mo1–Cl2_Å": 3.59, "bonded": "Mo to 3 Mo; Cl to 3 Mo; O to 3 Mo; O to 2 Mo"}}, "at_the_top": {"bonds_to_the_slab_Å": {"Mo1–Mo(s)": [2.37, 2.73, 2.94], "Cl2–Mo(s)": [2.54, 2.55, 2.92], "O4–Mo(s)": [2.09, 2.17, 2.26], "O5–Mo(s)": [2.1, 2.16]}, "own_bonds_Å": {"Mo1–Cl3": 2.29, "Mo1–O4": 2.01, "Mo1–O5": 1.93}, "bader_charge_e": -1.92, "bader_charges_e": {"Mo1": 1.3, "Cl2": -0.58, "Cl3": -0.53, "O4": -1.11, "O5": -1.01}, "work_function_eV": {"the_layer_alone": 4.84, "with_it": 5.16}, "wavenumbers_cm-1": "67i 60 70 106 140 151 196 231 259 275 367 381 407 531 560", "to_the_nearest_spectators_Å": ["O5–H(l) 2.43", "O5–H(l) 2.71", "O4–H(l) 2.75"]}}, "doubts": ["Some of these results are doubtful; see the notes after them."], "notes_on_the_results": {"doubts": ["On PET-MAD 7 of 56 starts of MoO2Cl2* broke up, so it may split where it reaches the slab, as most of those starts put it in a ready hole in the layer. Its state is only the lowest that stayed whole.", "On PET-MAD 51 of 64 starts of MoO2Cl2* on the clean face broke up, so it may split as it lands. Its state is only the lowest that stayed whole."]}, "run_times": ["a search for a fragment's layers with the learned potential PET-MAD (90 atoms): 822 s on 16 vCPUs (AMD EPYC).", "anneals by molecular dynamics, and relaxations with a learned potential, and not DFT (76 atoms): 95 s on one shared H100.", "relaxations with a learned potential, and not DFT (76 atoms): 1 s on one shared H100.", "rev-vdW-DF2 relaxation of a slab in our DFT code, 4 runs (76 atoms): 32 to 35 s each on 16 vCPUs (AMD EPYC).", "rev-vdW-DF2 single point on a slab in our DFT code, with a search for lower electronic states, 3 runs (76 to 81 atoms): 19 to 507 s each on 16 vCPUs (AMD EPYC).", "a search for a fragment's poses with the learned potential PET-MAD (69 atoms): 303 s on 16 vCPUs (AMD EPYC).", "a search for a step's saddles with the learned potential PET-MAD, 3 runs (69 to 81 atoms): 402 to 1,165 s each on 16 vCPUs (AMD EPYC).", "a search for a fragment's poses among spectators with the learned potential PET-MAD (81 atoms): 393 s on 16 vCPUs (AMD EPYC).", "rev-vdW-DF2 search for a saddle and its ends in our DFT code, with the learned potential PET-MAD choosing the steps (81 atoms): 663 s on 16 vCPUs (AMD EPYC).", "r²SCAN+rVV10 single point on a slab in our DFT code, with a search for lower electronic states, 2 runs (76 to 81 atoms): 212 to 240 s each on 16 vCPUs (AMD EPYC).", "optB88-vdW single point on a slab in our DFT code, with a search for lower electronic states, 2 runs (76 to 81 atoms): 38 to 79 s each on 16 vCPUs (AMD EPYC).", "RPBE single point on a slab in our DFT code, with a search for lower electronic states, 2 runs (76 to 81 atoms): 43 to 58 s each on 16 vCPUs (AMD EPYC).", "rev-vdW-DF2 force constants of an adsorbate by finite differences in our DFT code (81 atoms): 614 s on 16 vCPUs (AMD EPYC)."]}